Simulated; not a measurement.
{"formula": "C13H13FN2OS", "space_group": "P-1", "property": "effective masses", "method": {"name": "r²SCAN+rVV10 without spin–orbit coupling or phonons, as the bare bands' conductivity masses, averaged over each edge's carriers at 300 K", "program": "The DFT code and BoltzTraP2 26.3.1"}, "notes": ["A carrier's mass is the harmonic mean over directions.", "The distance to the next band is the least at one k-point, among the states within 0.1 eV of the edge.", "A density-of-states mass gives the effective density of states at 300 K, and can lie under the conductivity mass where a band isn't parabolic.", "Values are capped at 50 mₑ. A heavier mass is only rough, and the interpolation's noise can make it far too light.", "Coordinates of k are in the reciprocal axes of the conventional cell.", "The remaining notes are on the crystal's structure and ground state.", "In a crystal of molecules, the gap in r²SCAN+rVV10 was typically 35 to 45% narrower than by G₀W₀ in our tests."], "values": {"electron_mass_mₑ": 21, "electron_masses_by_direction_mₑ": {"at 5° from b": 10, "at 15° from the normal to the bc plane": 36, "at 7° from the normal to the ab plane": "over 50"}, "electron_density_of_states_mass_mₑ": 12, "effective_density_of_conduction_states_at_300_K_per_cm3": 1e+21, "conduction_bottom_at": "near k = (0.01, −0.13, 0.38)", "distance_to_the_next_conduction_band_eV": 0.03, "hole_mass_mₑ": 6.8, "hole_masses_by_direction_mₑ": {"at 8° from b": 3.4, "at 19° from [10−1]": 9.2, "at 21° from [111]": 24}, "hole_density_of_states_mass_mₑ": 8.0, "effective_density_of_valence_states_at_300_K_per_cm3": 5.7e+20, "valence_top_at": "near k = (0.22, −0.42, 0.11)", "distance_to_the_next_valence_band_eV": 0.01}, "structure": {"cell": {"a": 7.091, "b": 7.985, "c": 12.294, "alpha": 104.19, "beta": 92.52, "gamma": 107.24}, "sites": [["C", "2i", -0.0152, 0.206, 0.0585], ["C", "2i", 0.013, 0.0661, 0.6692], ["C", "2i", 0.0394, 0.8406, 0.8402], ["C", "2i", 0.0277, 0.6117, 0.2754], ["C", "2i", 0.0982, 0.1335, 0.347], ["C", "2i", 0.1082, 0.8155, 0.3014], ["C", "2i", 0.1252, 0.1801, 0.2346], ["C", "2i", 0.1766, 0.2721, 0.0336], ["C", "2i", 0.2017, 0.8045, 0.5832], ["C", "2i", 0.213, 0.1177, 0.6629], ["C", "2i", 0.3157, 0.2457, 0.2057], ["C", "2i", 0.3552, 0.3063, 0.69], ["C", "2i", 0.3431, 0.2919, 0.1042], ["H", "2i", 0.0639, 0.4352, 0.6622], ["H", "2i", 0.0644, 0.4439, 0.8067], ["H", "2i", 0.0739, 0.3799, 0.4515], ["H", "2i", 0.1408, 0.8112, 1.0014], ["H", "2i", 0.1524, 0.5585, 0.2709], ["H", "2i", 0.189, 0.894, 0.8198], ["H", "2i", 0.2461, 0.1667, 0.3925], ["H", "2i", 0.3374, 0.3721, 0.6237], ["H", "2i", 0.3323, 0.39, 0.769], ["H", "2i", 0.4544, 1.0241, 0.6361], ["H", "2i", 0.4434, 0.2611, 0.2638], ["H", "2i", 0.5073, 0.3024, 0.6964], ["H", "2i", 0.4898, 0.3431, 0.0799], ["O", "2i", 0.2871, 0.8867, 0.2955], ["N", "2i", 0.0057, 0.7547, 0.5832], ["N", "2i", 0.3027, 0.9854, 0.6291], ["S", "2i", 0.326, 0.6602, 0.528], ["F", "2i", 0.2026, 0.3175, 0.9349]], "relaxed_in": "r²SCAN+rVV10", "starting_structure": "a measured one from the Crystallography Open Database"}, "ground_state": {"method": "r²SCAN+rVV10", "program": "dft", "energy_above_hull_meV_per_atom": 215, "magnetic_order": "none"}, "notes_on_the_results": {"notes": ["Electrons, whose edge lies at a point near k = (0.01, −0.13, 0.38): 10.2 mₑ at 5° from b, 35.8 at 15° from the normal to the bc plane and 63 at 7° from the normal to the ab plane, with a harmonic mean of 21.2. Their density-of-states mass, with all bands and valleys, is 11.7 mₑ. At the edge's own wavevector, the next band lies 0.11 eV higher. Among the states within 0.1 eV of the edge, that vertical distance falls to about 0.03 eV."], "on_the_method": {"known_error": "We have no test on crystals of molecules or on bands as narrow as its electrons' and holes', whose masses depend strongly on the functional, and whose real carriers often hop as small polarons."}}, "run_times": {"this_property": ["r²SCAN+rVV10 single point with band energies, 6 runs (62 atoms, 18 k-points): from 18 s (bands at 2 k-points) to 2.5 min (bands at 320 k-points) on 16 vCPUs (Intel Xeon), summing to 6.7 min.", "BoltzTraP2, band interpolation and Boltzmann transport (62 atoms, 7 bands, 561 irreducible k-points): 5 s on 4 vCPUs (AMD EPYC).", "Together these used 1.8 vCPU-hours."]}}